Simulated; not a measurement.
{"formula": "AlHSe", "space_group": "Pnnm", "property": "band gap", "method": {"name": "HSE06, without phonons or spin–orbit coupling, but for the values that name the coupling", "program": "our DFT code", "known_error": "In our tests on crystals other than halides to which it gave 4 to 6 eV, HSE06 missed 14 measured band gaps by 0.4 eV on average, nearly always too narrow, and 28 edges of absorption by as much, either way."}, "notes": ["HSE06's band edges were sought on its k-mesh, at points where the ground state's bands lie at or near their edges, and where its own levels pointed to a narrower gap. So a place that symmetry doesn't fix is usually taken from those bands, and is only rough.", "Coordinates of k are in the reciprocal axes of the conventional cell."], "structure": {"cell": {"a": 4.972, "b": 11.908, "c": 3.808}, "sites": [["Al", "4g", 0.0135, 0.1612, 0], ["H", "4g", 0.2267, 0.0634, 0], ["Se", "4g", 0.2108, 0.3488, 0]], "relaxed_in": "r²SCAN+rVV10", "starting_structure": "a calculated one, made by putting other elements into a structure from the Materials Project or the Crystallography Open Database and relaxing it with the learned potential PET-OMat"}, "values": {"band_gap_eV": 4.06, "gap_type": "indirect", "valence_top_at": "Γ", "conduction_bottom_at": "near k = (0, 0, 0.43)", "least_direct_gap_eV": 4.12, "least_direct_gap_at": "Γ", "band_gap_with_spin_orbit_eV": 4.04}, "ground_state": {"method": "r²SCAN+rVV10", "program": "our DFT code", "energy_above_hull_meV_per_atom": 32, "band_gap_eV": 3.53, "magnetic_order": "none"}, "repeats": [{"of": "relaxation and ground state", "report": ["VASP relaxed AlHSe again in r²SCAN+rVV10, from our DFT code's structure but with its own starting spins, with VASP's own PAW files and energies of the elements. Our DFT code's values are in brackets.", "It has space group Pnnm, with a = 4.973 Å (4.972 Å), b = 11.905 Å (11.908 Å), c = 3.806 Å (3.808 Å), and no atom shifted by more than 0.003 Å within the cell.", "Formation energy: −0.557 eV per atom (−0.556).", "Volume: 18.78 Å³ per atom (18.79).", "Gap in HSE06: 4.05 eV (4.06).", "Gap in r²SCAN+rVV10: 3.52 eV (3.53).", "For the gap, VASP ran HSE06 on a coarse k-mesh. Its gap is corrected by the change in our DFT code's from that mesh to the ground state's, which is under 0.01 eV."], "run_times": {"this_calculation": ["The learned potential PET-OMat, finite-difference Hessian to precondition DFT's relaxation, 2 runs (12 atoms): 9 to 10 s each on 4 vCPUs (Intel Xeon).", "Our DFT code, HSE06 single point with band energies (12 atoms, 12 k-points, bands at 2 k-points): 5 s on 16 vCPUs (Intel Xeon)."]}}, {"of": "a study of the band edges with spin–orbit coupling", "report": ["VASP calculated the crystal again in r²SCAN with spin–orbit coupling, self-consistently and with no atom moved. VASP's levels were taken at the k-points of our DFT code's edges. The bands without the coupling are our DFT code's.", "Band gap with the coupling: 3.56 eV, indirect, from Γ to a point near k = (0, 0, 0.42). At the valence edge's k-point the direct gap is only 82 meV wider. Here k is in the reciprocal axes of the conventional cell.", "Without the coupling, neither edge is a threefold level that lies clear of the other bands, so no split-off energy is given.", "The crystal has an inversion, which with time reversal keeps every level twofold, so no band's spins are split."]}], "notes_on_the_results": {"notes": ["The gap with spin–orbit coupling is HSE06's, less the 0.02 eV that the coupling takes from the gap in r²SCAN on this structure."]}, "run_times": {"this_property": ["Our DFT code, HSE06 single point with band energies (12 atoms, 30 k-points, bands at 5 k-points): 10 s on 16 vCPUs (Intel Xeon).", "Our DFT code, r²SCAN single point, 2 runs (12 atoms): 5 s (40 k-points) and 13 s (160 k-points) on 4 vCPUs (Intel Xeon).", "Our DFT code, r²SCAN single point with band energies (12 atoms, 40 k-points, bands at 87 k-points): 6 s on 16 vCPUs (Intel Xeon).", "Our DFT code, r²SCAN single point with band energies (12 atoms, 40 k-points, bands at 16 k-points): 6 s on 4 vCPUs (Intel Xeon).", "Our DFT code, r²SCAN+SOC single point with band energies (12 atoms, 40 k-points, with a search for the band edges over many further k-points): 10 s on 16 vCPUs (Intel Xeon).", "Together these used 8.5 vCPU-minutes.", "Of these, the runs added for a study of the band edges with spin–orbit coupling (methods run: r²SCAN, r²SCAN+SOC) used 5.9 vCPU-minutes.", "A calculation may also rest on runs that weren't added for it."]}}